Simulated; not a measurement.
{"formula": "Pt2Si", "space_group": "I4/mmm", "property": "relaxed structure and ground state", "method": {"name": "B3LYP", "program": "dft", "in_general": "The crystal is relaxed with density functional theory in a plane-wave PAW code, using B3LYP, a hybrid functional that was fitted to molecules, with a fifth of exact exchange, with spin. DFT starts from a learned potential's guess (PET-MAD or PET-OMat) where that lies near the starting structure, and from the starting structure too where the guess goes far. A few collinear magnetic orders are tried wherever a moment survives, and the relaxation keeps the starting symmetry unless such an order lowers it. All this is at 0 K, for perfectly ordered crystals, without zero-point energy, spin–orbit coupling, a Hubbard U or long-range dispersion forces. Here r²SCAN relaxes each crystal first and searches its magnetic orders. B3LYP then relaxes it again on a coarser k-mesh, and its energy is corrected to the usual mesh by the change that r²SCAN shows between the two. In HSE06, where we tested it, that leaves an error of about 2 meV per atom in an insulator, and up to 20 in a metal. Where both functionals give a crystal no moments and a gap of over 0.15 eV, and r²SCAN shows that the coarser mesh displaces its structure, that is corrected in the same way."}, "notes": ["B3LYP began from r²SCAN's result, and ran on a coarser k-mesh. Its energy is corrected to the usual mesh by the change that r²SCAN shows between the two, which in a metal leaves it uncertain by 5 to 20 meV per atom."], "values": {"volume_Å3_per_atom": 16.01, "density_g_per_cm3": 14.46, "formation_energy_eV_per_atom": -0.743, "band_gap_eV": 0.0, "magnetic_order": "none"}, "structure": {"cell": {"a": 4, "c": 6.003}, "sites": [["Pt", "4d", 0, 0.5, 0.25], ["Si", "2a", 0, 0, 0]], "relaxed_in": "B3LYP", "starting_structure": "a measured one from the Crystallography Open Database", "before_relaxation": {"space_group": "I4/mmm", "cell": {"a": 3.948, "c": 5.963}, "sites": [["Pt", "4d", 0, 0.5, 0.25], ["Si", "2a", 0, 0, 0]]}}, "measured": ["Measured at an unlisted temperature: a = 3.948 Å and c = 5.963 Å (Zeitschrift für Metallkunde 69, 524, 1978; COD 1539010). The relaxed volume is 3.3% larger."], "notes_on_the_results": {"notes": ["Relaxed Pt₂Si: space group I4/mmm, 3 atoms in the primitive cell, 16.01 Å³ per atom, 14.46 g/cm³", "Neighbours: Pt has 4 Si at 2.50 Å and 6 Pt (4 at 2.83 and 2 at 3.00 Å). Si has 8 Pt at 2.50 Å [cube]. The shortest Si–Si distance is 4.00 Å.", "Formation energy: −0.743 eV per atom, from fcc Pt (space group Fm-3m, ferromagnetic in the lowest state that our search found in B3LYP, unlike the real metal) and Si (space group Fd-3m).", "Magnetism: no moments. No lower state with moments came from a search in r²SCAN, or from a start with high spins in B3LYP.", "r²SCAN had relaxed the crystal to 15.44 Å³ per atom.", "Band gap (B3LYP): none, so it is a metal."]}, "run_times": {"this_calculation": ["r²SCAN single point, 6 runs (3 atoms): from 3 s (8×8×8 k-mesh) to 7 s (17×17×17 k-mesh) on 4 vCPUs (AMD EPYC), summing to 30 s.", "r²SCAN relaxation (3 atoms, 800 k-points, 7 steps): 8 s on 4 vCPUs (AMD EPYC).", "r²SCAN relaxation (3 atoms, 17×17×17 k-mesh, 6 steps): 7 s on 16 vCPUs (AMD EPYC).", "B3LYP single point, 3 runs (3 atoms, 8×8×8 k-mesh): from 27 s to 79 s (spin-polarised) on 16 vCPUs (AMD EPYC), summing to 2.8 min.", "B3LYP relaxation (3 atoms, 8×8×8 k-mesh, 5 steps): 2.1 min on 16 vCPUs (Intel Xeon).", "Together these used 83 vCPU-minutes."]}}